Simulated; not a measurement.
{"formula": "Mn2ZrF8", "space_group": "C2/m", "property": "magnetic ordering temperature, exchange couplings and magnons", "method": {"name": "r²SCAN+U (U = 1.7 eV on Mn) fit to collinear orders' energies, with a classical Monte Carlo", "program": "The DFT code and UppASD 6.0.2", "known_error": "On oxides and fluorides with a U it was mostly too low, and came within a quarter of the measured ordering temperature for 7 of 9 in our first test but only 1 of 11 in a second, where it gave 0.1 to 2 times the measured one, and it was far too high for a ferromagnetic iodide."}, "notes": ["The couplings are from the energies of collinear orders, with the relaxed crystal held. 19 runs were made, in cells of up to 22 atoms. The k-meshes have 32 to 64 points.", "The Curie–Weiss temperature is much rougher than an ordering temperature, and can have the wrong sign where couplings compete.", "A coupling's neighbours are the number of such pairs that an atom of its first site has, on average.", "With the same couplings, quantum spins S would have mean-field and Curie–Weiss temperatures (S + 1)/S times as large as these classical ones.", "With a U the couplings and magnons may still be too strong. Classical spins order too low, which can hide that in the temperature.", "The remaining notes are on the crystal's structure and ground state.", "In our tests on five chlorides and bromides, the gap in r²SCAN with a U was up to 1.5 eV too narrow. We have tested no fluoride, whose gap may be several eV too narrow.", "r²SCAN+U can choose the wrong magnetic order, or give one to a crystal that really has none."], "caution": "Some of these results are doubtful; see the notes after them.", "values": {"neel_temperature_K": null, "mean_field_temperature_K": 22, "curie_weiss_temperature_K": -9.8, "model_keeps_the_order": true, "magnon_bandwidth_meV": 2.8, "fastest_magnon_speed_km_per_s": 0.89, "mean_spins_with_what_they_induce_μB": {"Mn": 5.0}, "chief_couplings": [{"pair": "Mn–Mn", "distance_Å": 3.29, "neighbours": 1, "spins": "parallel", "J_meV": 1.55}, {"pair": "Mn–Mn", "distance_Å": 3.36, "neighbours": 1, "spins": "opposed", "J_meV": 0.94}, {"pair": "Mn–Mn", "distance_Å": 4.41, "neighbours": 2, "spins": "opposed", "J_meV": -2.51}]}, "structure": {"cell": {"a": 9.397, "b": 7.16, "c": 4.411, "beta": 101.5}, "sites": [["Mn", "4i", 0.3651, 0, 0.6869], ["Zr", "2a", 0, 0, 0], ["F", "4i", 0.1481, 0, 0.7311], ["F", "4i", 0.4059, 0, 0.2228], ["F", "8j", 0.1195, 0.2059, 0.242]], "relaxed_in": "r²SCAN+U (U = 1.7 eV on Mn)", "starting_structure": "a calculated one from the Alexandria database"}, "ground_state": {"method": "r²SCAN+U", "program": "dft", "energy_above_hull_meV_per_atom": 61, "magnetic_order": "antiferromagnetic"}, "notes_on_the_results": {"notes": ["They are fitted to E = −Σ J e·e over pairs of unit vectors, so a positive J favours parallel spins. There are 7 couplings, out to 6.7 Å, which take in those of longer bonds. Of the couplings, 4 are too small to tell from none, and taken as none. The fit misses the energies by 0.14 meV per spin, where those energies span 6.8 meV per spin. So large a misfit could hide weak couplings that matter, so the results are rough.", "All of one atom's couplings add up to: Mn +5.65 meV. In such a sum each counts as positive where it favours this order. In the model, parallel spins lie 4.1 meV per spin above this order, with the structure held.", "In the model this order is stable against every small turn, so no spiral, canting or other order lies lower.", "In a classical Monte Carlo (UppASD) it orders at 0.73 K, against 22 K in mean field. Its couplings of over a twentieth of the strongest join the spins only into chains. The Monte Carlo's figure then rests on what little holds the order together, and on the shape of the sample that was simulated, so it isn't given as a value. Whether and where the real crystal orders would also depend on quantum fluctuations and on the anisotropy, which is left out.", "The magnons are from linear spin-wave theory without anisotropy. The long waves' speed in the slowest direction couldn't be settled.", "The remaining notes are on the crystal's structure and ground state.", "The crystal lies 61 meV per atom above another structure of this formula, one from our own calculations in space group I-42m."]}, "run_times": {"this_property": ["r²SCAN+U single point, 13 runs (spin-polarised): from 10 s (11 atoms, 64 k-points) to 31 s (22 atoms, 36 k-points) on 4 vCPUs (AMD EPYC), summing to 4.3 min.", "r²SCAN+U single point, 6 runs (22 atoms, spin-polarised): from 8 s (32 k-points) to 11 s (36 k-points) on 16 vCPUs (AMD EPYC), summing to 56 s.", "UppASD, classical Heisenberg Monte Carlo temperature scan with the model's ground state and spin waves (4 spins and 8 couplings per cell, supercells of some thousands of spins): 15 s on 16 vCPUs (AMD EPYC).", "Together these used 36 vCPU-minutes."]}}